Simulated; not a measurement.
{"formula": "BaSnS3", "space_group": "Pnma", "property": "point defect", "of": {"defect": "Ba vacancy"}, "method": {"name": "r²SCAN+rVV10 supercell at one k-point, searched from several starting structures in PBEsol, corrected for its size, and set against HSE06's band edges", "program": "VASP 6.6.1, with our DFT code for the band edges and the permittivity, and pydefect 0.10.1 for the correction"}, "notes": ["Charges from +4 to −2 were calculated, in a supercell of 80 atoms whose images lie 11.6 Å apart. There, at one mean-value k-point, away from Γ, VASP relaxed 44 defect structures with PBEsol, and then, with r²SCAN+rVV10, the best at each charge that the defect held. A relaxation stops, often at its first step in the second functional, once it is predicted to gain under 4 meV more in the first or 8 meV in the second, and that gain is counted. One that runs out of steps may have up to 50 meV left. The size correction (after Kumagai and Oba) uses a static permittivity of 12 to 20 by axis.", "At a charge of 0 or above, the vacancy's holes can bond the anions around it in many ways. So further starting structures brought those anions together, or moved one towards the empty site. The most promising new structures, if any, were also relaxed in r²SCAN+rVV10, and count where it finds them clearly lower. A still lower one isn't ruled out.", "The remaining notes are on the crystal's structure and ground state.", "The gap in r²SCAN+rVV10 is typically 20 to 30% too narrow, by our tests."], "caution": "Some of these results are doubtful; see the notes after them.", "structure": {"cell": {"a": 8.533, "b": 3.933, "c": 14.56}, "sites": [["Ba", "4c", 0.0775, 0.25, 0.174], ["Sn", "4c", 0.3322, 0.25, 0.9427], ["S", "4c", 0.21, 0.25, 0.7903], ["S", "4c", 0.3387, 0.25, 0.5025], ["S", "4c", 0.4719, 0.25, 0.1011]], "relaxed_in": "r²SCAN+rVV10", "starting_structure": "a calculated one from the Materials Project"}, "values": {"host_band_gap_eV": 1.69, "stable_charges": [4, 2, 0, -2], "further_charges_may_be_stable": true, "transition_levels": [{"charges": "+4/+2", "above_valence_band_eV": 0.33, "below_conduction_band_eV": 1.36}, {"charges": "+2/0", "above_valence_band_eV": 0.68, "below_conduction_band_eV": 1.01}, {"charges": "0/-2", "above_valence_band_eV": 0.98, "below_conduction_band_eV": 0.71}], "formation_energy_with_fermi_level_at_valence_band_top_eV": {"+4": -0.56, "+2": 0.1, "+1": 1.55, "0": 1.45, "-2": 3.4}, "formation_energy_with_fermi_level_in_mid_gap_eV": 1.45, "growth_for_these_energies": {"favours_the_defect": "most", "chemical_potentials_from_elements_at_0_K_eV": {"Ba": -5.3}, "in_equilibrium_with": ["elemental S", "solid SnS₂ from the Materials Project"]}, "opposite_growth": {"chemical_potentials_from_elements_at_0_K_eV": {"Ba": -4.37}, "in_equilibrium_with": ["solid Ba₂SnS₄ from the Materials Project", "solid BaSn₂S₃ from the Materials Project"], "adds_to_formation_energy_eV": 0.93}}, "ground_state": {"method": "r²SCAN+rVV10", "program": "our DFT code", "energy_above_hull_meV_per_atom": 0, "magnetic_order": "none"}, "notes_on_the_results": {"notes": ["Aligned by the mean electrostatic potential, HSE06's valence-band top lies 0.37 eV below r²SCAN+rVV10's, and its conduction-band bottom 0.16 eV above r²SCAN+rVV10's, whose gap is 1.16 eV with the supercell's settings. These values leave out spin–orbit coupling, which hardly changes the ground state's gap. Unless it is said below, a deep level stays put while those edges move, so its depth changes by that edge's shift.", "The level (+4/+2) is where those two charges cross, but the charge +3 may be stable between them, since its electron might trap itself in so polar a crystal, and no distortion that would trap it was calculated. The charge of +2 may not be stable at all, since the state at a charge of +3 may lie lower. The level (+2/0) takes more than one electron at once (negative U), and there the charge +1 lies 0.78 eV higher. The level (0/−2) takes more than one electron at once (negative U), and there the charge −1 lies 0.36 eV higher with its hole self-trapped (and its self-interaction taken out).", "At a charge of −2, its 9 nearest S (at first 3.17 to 3.53 Å away) move about 0.05 Å outwards. At a charge of 0, its 9 nearest S (at first 3.17 to 3.53 Å away) move by up to 0.1 Å outwards and 0.6 Å inwards, and two S have formed a bond of 2.10 Å. At a charge of +2, one S atom nearby moves 2.5 Å towards the site, and then has 2 S at 2.08 Å. At a charge of +4, one S atom nearby moves 2.6 Å towards the site, and then has 2 S at 2.07 Å, and 5 atoms have between them formed 3 S–S bonds of 2.07 Å.", "The following capture's numbers are only for information, and aren't settled, since one of its two states is never stable. At a charge of −1 the defect can capture an electron from the conduction-band bottom, which frees 1.07 eV. The atoms then move, by 2.3 amu^½ Å in mass-weighted distance, and give 0.30 eV to phonons, so the emission peaks at 0.77 eV. Of that relaxation, 0.13 eV is the correction for the cell's size, mostly for the ions' polarisation beyond it. The motion and its forces are only those within the cell. By the forces that set off that motion, the phonons' mean energy is 25 meV, and so the Huang–Rhys factor is 12. That makes the band 0.20 eV wide at half its height in the cold, and 0.30 eV at 300 K. The two states' parabolas cross 0.50 eV up, which is the classical barrier to capture without light. Any error in HSE06's gap passes into these energies. This capture is at the level (−1/−2), 0.62 eV above the valence-band top and 1.07 eV below the conduction-band bottom. That isn't among the levels above, since the state at a charge of −1 misses being stable by 0.36 eV where it comes nearest. In that state the hole traps itself. 37% of its orbital is on one S, with 6% on another S nearby. The first S's 2 bonds to Sn, of 2.57 Å, lengthen by 0.07 Å, and its 2 bonds to Ba, of 3.24 Å, hardly change.", "These further numbers aren't settled. A state at a charge of +3 isn't counted, since this method can't put a further, loosely held hole on the same footing as the trapped first one. If it is counted, then by r²SCAN+rVV10's own states, at +4, +3, +2, +1, 0, −1 and −2, without the trapped one, the metastable (+4/+3) lies 0.82 eV below the conduction-band bottom. A carrier in a wide orbital is counted from its band edge there, and moves with it from r²SCAN to HSE06. The energy of so spread a hole depends on the cell. At its one k-point, the perfect crystal's highest filled level lies 0.01 eV below the valence-band top.", "With the Fermi level at the valence-band top, the formation energy is 2.79 eV at a charge of −1. By these runs that charge is never stable.", "With the Fermi level less than 0.14 eV above the valence-band top its energy is below zero, so it would form until it had pushed the Fermi level back.", "The level (+4/+2) lies inside r²SCAN's own valence band, and would leave the gap if it moved with that edge to HSE06's. Only the nearest neighbours are listed, so longer bonds may be left out."], "on_the_method": {"known_error": "This sort of defect wasn't checked systematically, but donors' levels deeper than 0.1 eV were 0.4 eV from measured ones on average, and anion vacancies' 0.6 eV; formation energies were 0.5 eV off for Schottky and Frenkel pairs, nearly all in halides, and a like calculation of neutral oxygen vacancies was 0.8 eV off."}}, "run_times": {"this_property": ["Our DFT code, r²SCAN single point, 2 runs (20 atoms): 16 s (20 k-points) and 21 s (84 k-points) on 4 vCPUs (AMD EPYC).", "Our DFT code, r²SCAN single point with band energies, 2 runs (20 atoms, 20 k-points): 7 s (bands at 25 k-points) and 12 s (bands at 46 k-points) on 16 vCPUs (AMD EPYC).", "Our DFT code, r²SCAN single point with band energies (20 atoms, 20 k-points, bands at 7 k-points): 9 s on 4 vCPUs (AMD EPYC).", "Our DFT code, HSE06 single point with band energies (20 atoms, 32 k-points, bands at 4 k-points): 2.7 min on 32 vCPUs (AMD EPYC).", "Our DFT code, r²SCAN single point with band energies (20 atoms, 42 k-points, bands at 4 k-points): 19 s on 4 vCPUs (AMD EPYC).", "Our DFT code, r²SCAN DFPT Γ-point phonons, permittivity and Born charges with their ground state (20 atoms, 48 k-points, further k-points of its own for the field's response): 87 s on 16 vCPUs (AMD EPYC).", "pydefect, finite-size charge corrections, 42 runs: 2 to 8 s each on 4 vCPUs (AMD EPYC), summing to 2.0 min.", "Its runs, timed or not, include those on the perfect crystal, and any on an element, but not those behind its hull of competing phases."]}}